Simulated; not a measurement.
{"formula": "K4U3TiO12", "space_group": "I4/mmm", "property": "band gap", "method": {"name": "HSE06, without phonons or spin–orbit coupling", "program": "dft", "known_error": "We have no test on such magnets, and in our tests on four magnetic dioxides of actinides HSE06 missed the measured gap by 0.3 eV on average."}, "notes": ["Whether the gap is direct is left open, since the calculated cell is nearly 4 copies of a smaller one, whose bands it folds together.", "Spin–orbit coupling, which is left out, splits a partly filled f shell, and may change this gap markedly.", "The remaining notes are on the crystal's structure and ground state.", "The ground state's moments on uranium are the spins alone, without the orbital moments that spin–orbit coupling brings. The real moments on uranium, and their order, may be quite different, or they may vanish.", "r²SCAN+U can choose the wrong magnetic order, or give one to a crystal that really has none.", "With a U, an order of the d orbitals can distort a crystal far more than it really does."], "structure": {"cell": {"a": 8.395, "c": 8.409}, "sites": [["K", "8f", 0.25, 0.25, 0.25], ["U", "2a", 0, 0, 0], ["U", "4c", 0, 0.5, 0], ["Ti", "2b", 0, 0, 0.5], ["O", "4d", 0, 0.5, 0.25], ["O", "4e", 0, 0, 0.2483], ["O", "8i", 0.2456, 0, 0], ["O", "8j", 0.2603, 0.5, 0]], "relaxed_in": "r²SCAN+U (U = 1 eV on uranium and 1.4 eV on Ti)", "starting_structure": "a calculated one from the Alexandria database"}, "values": {"band_gap_eV": 2.78, "gap_type": null, "least_direct_gap_eV": null, "band_gap_with_spin_orbit_eV": null, "sizes_of_the_largest_moments_within_atomic_spheres_μB": {"U": 0.87}}, "ground_state": {"method": "r²SCAN+U", "program": "dft", "energy_above_hull_meV_per_atom": 52, "band_gap_eV": 1.36, "band_gap_with_spin_orbit_eV": 1.11, "magnetic_order": "antiferromagnetic"}, "notes_on_the_results": {"notes": ["HSE06 with spin–orbit coupling isn't set up here for magnets. The change that the coupling makes in r²SCAN+U would leave a gap of 2.53 eV, but what it does to this partly filled shell there needn't hold in HSE06.", "The remaining notes are on the crystal's structure and ground state.", "The crystal's relaxation began in space group Im-3m with 20 atoms in the primitive cell, and didn't keep that symmetry."]}, "run_times": {"this_property": ["HSE06 single point with band energies, 2 runs (20 atoms, 3×3×3 k-mesh, spin-polarised): 2.8 min (bands at 5 k-points) and 3.5 min (bands at 4 k-points) on 16 vCPUs (Intel Xeon).", "PBEsol+U single point, 2 runs (20 atoms, 2×2×2 k-mesh, spin-polarised): 17 to 18 s each on 4 vCPUs (Intel Xeon).", "PBEsol+U search for the lowest filling of the orbitals (20 atoms, 2×2×2 k-mesh, spin-polarised, light settings): 72 s on 4 vCPUs (Intel Xeon).", "Together these used 1.8 vCPU-hours."]}}